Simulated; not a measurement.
{"formula": "Ti4Fe3Rh", "space_group": "P4/mmm", "property": "relaxed structure and formation energy", "method": {"name": "r²SCAN", "program": "dft", "known_error": "On magnetic metals in our tests, it missed measured formation enthalpies by 0.08 eV per atom and volumes by 2% on average. Its competing phases and elements may have used any of our builds. Put on one zero, their energies agreed within 0.13 meV per atom in nine of ten, but about one magnetic run in fifty ended in another state."}, "notes": ["A learned potential took the relaxation's first steps, and DFT finished it. No distortion of lower symmetry was looked for, except any that an order of spins or orbitals brings, so the crystal may be unstable against one.", "The hull is built from a list of measured and predicted phases of these elements, in the same method. Most of those were relaxed by a learned potential and then loosely by DFT, which in a few left the potential's cell as it was.", "In our tests the cohesive energies of 22 transition metals missed by 0.4 eV per atom on average, and a compound carries its elements' errors in proportion.", "The states at the Fermi level are averaged over about 0.1 eV.", "A label such as Ti1 counts that element's sites, in the structure's order.", "The formation energy is relative to ω-Ti (lower in r²SCAN than its usual form), ferromagnetic bcc Fe and fcc Rh.", "Our list of phases has no other structure of this formula, so none was compared.", "r²SCAN puts the magnetic metals Cr, Fe and Co too low in energy beside many of their compounds, so one that has been made can seem unstable, most of all where that element is among its competing phases. In our tests, the formation energies of CoSb, Co₂P, Zr₂Co, HfCo₂, FeGe, FeSi and Cr₃Si lay about 0.1 to 0.2 eV per atom above measured ones, but those of Pt's alloys with Cr or Fe (CrPt₃, FePt, FePt₃ and Fe₃Pt) lay about as far below.", "r²SCAN can give a metal moments that are too large, or that the real one lacks, and can choose the wrong order."], "values": {"formation_energy_eV_per_atom": -0.392, "energy_above_hull_meV_per_atom": 4, "cohesive_energy_eV_per_atom": 5.16, "band_gap_eV": 0.0, "states_at_fermi_level_per_eV_per_atom": 0.44, "unenhanced_sommerfeld_coefficient_mJ_per_K2_per_mol_of_atoms": 1.04, "density_g_per_cm3": 7.07, "volume_Å3_per_atom": 13.56, "magnetic_order": "ferrimagnetic", "kind_of_order_is_decided_in_this_method": true, "net_moment_μB_per_formula_unit": 1.01, "dimensions_of_bonding": 3, "is_polar": false, "nearest_neighbours_Å": {"Ti–Fe": 2.54, "Ti–Rh": 2.68}, "neighbours": {"Ti1": "8 Fe (4 at 2.58 and 4 at 2.62 Å) and 6 Ti (1 at 2.93, 1 at 2.94 and 4 at 3.00 Å)", "Ti2": "4 Fe at 2.54 Å, 4 Rh at 2.68 Å and 6 Ti (1 at 2.93, 4 at 3.00 and 1 at 3.27 Å)", "Fe1": "8 Ti at 2.58 Å and 6 Fe (4 at 3.00 and 2 at 3.01 Å)", "Fe2": "8 Ti (4 at 2.54 and 4 at 2.62 Å), 5 Fe (4 at 3.00 and 1 at 3.01 Å) and 1 Rh at 3.03 Å", "Rh": "8 Ti at 2.68 Å, 4 Rh at 3.00 Å and 2 Fe at 3.03 Å"}, "lowest_mixture_of_other_formulas": [{"formula": "Ti3Fe2Rh", "space_group": "P4/mmm", "share_of_atoms": 0.75, "formation_energy_eV_per_atom": -0.451, "structure_is_from": "Alexandria"}, {"formula": "TiFe", "space_group": "Pm-3m", "share_of_atoms": 0.25, "formation_energy_eV_per_atom": -0.228, "structure_is_from": "the Materials Project"}], "energy_above_that_mixture_meV_per_atom": 4}, "structure": {"cell": {"a": 2.997, "c": 12.073}, "sites": [["Ti", "2g", 0, 0, 0.1216], ["Ti", "2g", 0, 0, 0.3645], ["Fe", "1c", 0.5, 0.5, 0], ["Fe", "2h", 0.5, 0.5, 0.249], ["Rh", "1d", 0.5, 0.5, 0.5]], "relaxed_in": "r²SCAN", "before_relaxation": {"source": "a calculated one from the Alexandria database", "space_group": "P4/mmm", "cell": {"a": 2.984, "c": 12.088}, "sites": [["Ti", "2g", 0, 0, 0.1212], ["Ti", "2g", 0, 0, 0.3629], ["Fe", "1c", 0.5, 0.5, 0], ["Fe", "2h", 0.5, 0.5, 0.2462], ["Rh", "1d", 0.5, 0.5, 0.5]]}}, "notes_on_the_results": {"notes": ["The relaxed crystal is itself among the listed phases, one from Alexandria."]}, "run_times": {"relaxation_and_ground_state": ["The learned potential PET-OMat, first guess at the structure, which DFT may not use (8 atoms): 7 s on 4 vCPUs (AMD EPYC).", "r²SCAN single point, 3 runs (spin-polarised): from 14 s (8 atoms, 98 k-points) to 86 s (16 atoms, 144 k-points, light settings) on 4 vCPUs (AMD EPYC), summing to 1.9 min.", "r²SCAN single point (16 atoms, 144 k-points, spin-polarised, light settings): 29 s on 16 vCPUs (AMD EPYC).", "r²SCAN relaxation, 5 runs (spin-polarised): from 14 s (8 atoms, 768 k-points, 5 steps) to 30 s (16 atoms, 162 k-points, 7 steps) on 16 vCPUs (AMD EPYC), summing to 1.8 min.", "r²SCAN single point, 25 runs: from 4 s (8 atoms, 288 k-points, light settings) to 40 s (16 atoms, 144 k-points, spin-polarised, light settings) on 4 vCPUs (AMD EPYC), summing to 6.6 min.", "r²SCAN single point, 13 runs (16 atoms, spin-polarised): from 9 s (128 k-points, light settings) to 33 s (144 k-points, light settings) on 16 vCPUs (AMD EPYC), summing to 3.7 min.", "r²SCAN single point with band energies (8 atoms, 864 k-points, bands at 207 k-points, spin-polarised): 22 s on 16 vCPUs (AMD EPYC).", "Together these used 2.3 vCPU-hours."]}}